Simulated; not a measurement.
{"material": "amorphous Al₆₆Si₂₈Hf₆ oxynitride with 26% N", "family": "amorphous high-κ oxides", "design": {"base": "Al", "second": "Hf", "second_percent": 6, "third": "Si", "third_percent": 28, "fourth": null, "fourth_percent": 0, "nitrogen": 26}, "nominal_atomic_percent": {"Al": 26.64, "Hf": 2.42, "N": 15.51, "O": 44.14, "Si": 11.3}, "method": "One cell of this glass, which learned potentials quenched from the melt and DFT then relaxed. One cell's values scatter about the glass's. Springs kept the hot anions from pairing. So fast a quench leaves more disorder than a real glass has, and the composition may really crystallise or unmix. VASP then calculated the cells in r²SCAN+rVV10 at one k-point, without spin. A cell counts as relaxed if no force is over 0.15 eV/Å. A learned potential proposes how the ions follow a strain or a field, and directions in which it slides are pinned. That can leave one cell's modulus a fifth too high. The moduli are Voigt's averages, an upper bound. Neighbours are counted within 1.32 times the cation's usual distance to its three nearest anions, and their means are over the cations. The mean bond length averages each kind of bond's median. The formation energy is from the elements' crystals and molecules, whose runs had their own cutoff and k-meshes, with no correction. The electrons' responses are plain r²SCAN's. The spectrum is of independent electrons on a finer mesh, with the empty bands raised by HSE06's shift. Tauc's line is fitted where α is 30,000 to 200,000 per cm, and no gap is given where it ends well below the cells' lowest transitions. The index is at 633 nm, from ε∞ in a finite field, with that spectrum's dispersion.", "check_against_measurements": {"summary": "Against measurements on dense films and bulk glasses of oxides and oxynitrides, this method's mean error, and its root-mean-square error in a change, were: density 1% low and 5% (45 cases); Young's modulus 18% low and 21% (29 cases); index 1% high and 3% (34 cases); dielectric constant κ 3% low and 37% (76 cases); Tauc gap 13% low and 23% (31 cases, and 1 with no value). Over amorphous materials of all sorts, they were 1% high and 2% for 50 bond lengths, and 1% high and 13% for 53 coordination numbers. No formation energy or thermal conductivity was compared.", "properties": {"density": {"bar": "met", "least_change_taken_as_resolved": "12%"}, "Young's modulus": {"bar": "missed, with an error in a change of 21% (23% among films), against a bar of 11% and 64% for predicting no change", "least_change_taken_as_resolved": "26%"}, "refractive index": {"bar": "missed, with an error in a change of 4.1% among films, against a bar of 3.5% and 19% for predicting no change", "least_change_taken_as_resolved": "7%"}, "dielectric constant κ": {"bar": "missed, with an error in a change of 37% (45% among films), against a bar of 15% and 90% for predicting no change", "least_change_taken_as_resolved": "57%"}, "Tauc gap": {"bar": "missed, with an error in a change of 23%, against a bar of 9% and 39% for predicting no change", "least_change_taken_as_resolved": "26%"}, "mean bond length": {"bar": "missed, with an error in a change of 2.7% among films, against a bar of 2% and 22% for predicting no change", "least_change_taken_as_resolved": "4%"}, "mean coordination number": {"bar": "missed, with an error in a change of 13% (15% among films), against a bar of 10% and 69% for predicting no change", "least_change_taken_as_resolved": "17%"}}}, "atoms_in_the_cell": {"Al": 27, "Hf": 2, "N": 15, "O": 44, "Si": 11}, "density_g_per_cm3": 3.277, "youngs_modulus_gpa": 149.977, "mean_coordination": 4.45, "mean_bond_length_angstrom": 1.827, "formation_energy_ev_per_atom": -2.607, "static_dielectric_constant": 8.047, "refractive_index": 1.747, "tauc_gap_ev": 4.491, "bulk_modulus_gpa": 108.406, "shear_modulus_gpa": 59.073, "electronic_dielectric_constant": 2.991, "hse06_gap_between_levels_at_gamma_ev": 4.423, "failures": [], "structure_from_the_learned_potential": {"cubic_cell_side_angstrom": 10.544, "positions_angstrom": {"Al": [[8.369, 6.368, 7.292], [2.446, 4.729, 5.294], [3.485, 6.13, 10.465], [10.127, 9.277, 2.985], [1.102, 4.861, 0.685], [5.214, 9.351, 3.831], [2.436, 0.412, 10.001], [7.22, 1.096, 5.2], [6.438, 5.004, 1.713], [5.102, 2.014, 8.828], [5.4, 3.882, 5.952], [8.559, 0.546, 8.132], [7.412, 7.117, 9.813], [6.538, 6.489, 4.511], [4.733, 8.854, 9.138], [1.063, 8.132, 0.591], [4.016, 6.696, 3.108], [1.237, 6.69, 3.094], [0.983, 9.9, 7.356], [4.616, 0.624, 1.094], [10.02, 10.446, 0.304], [9.243, 5.16, 2.933], [9.918, 3.65, 5.885], [7.973, 3.238, 7.55], [6.035, 7.896, 1.298], [7.635, 3.604, 4.304], [1.044, 7.315, 6.284]], "Hf": [[4.3, 1.653, 4.152], [2.374, 2.045, 6.706]], "N": [[3.983, 5.026, 9.041], [1.129, 10.16, 3.397], [3.867, 1.967, 10.299], [9.084, 10.088, 1.775], [6.101, 3.415, 7.817], [6.369, 8.662, 10.156], [2.34, 6.082, 6.596], [5.574, 0.071, 5.076], [9.172, 2.233, 8.436], [6.48, 0.547, 1.171], [3.706, 3.376, 5.521], [8.857, 7.195, 8.835], [2.879, 0.777, 5.145], [4.021, 10.279, 2.681], [1.819, 9.772, 0.834]], "O": [[8.356, 2.533, 5.824], [2.657, 5.639, 3.718], [8.374, 6.545, 3.678], [6.611, 8.98, 2.67], [4.13, 2.426, 2.256], [4.517, 1.261, 7.32], [7.784, 0.871, 3.608], [9.794, 7.151, 6.483], [10.364, 8.836, 10.126], [6.713, 4.85, 5.221], [0.196, 7.813, 2.104], [0.296, 5.276, 2.2], [9.247, 8.931, 4.46], [4.961, 5.665, 6.903], [5.587, 5.723, 3.069], [1.103, 3.574, 5.707], [6.158, 2.573, 4.747], [8.466, 10.477, 9.808], [2.181, 0.224, 8.254], [0.312, 6.821, 4.56], [7.764, 4.176, 2.519], [3.689, 7.429, 8.885], [4.088, 10.047, 10.225], [5.434, 4.08, 0.653], [2.861, 4.465, 0.907], [7.225, 0.42, 6.883], [7.579, 7.209, 5.832], [4.433, 7.029, 1.207], [1.532, 9.023, 5.848], [2.632, 7.942, 2.842], [5.186, 9.199, 7.506], [8.925, 4.668, 7.072], [0.955, 8.121, 8.02], [9.38, 4.124, 4.312], [9.743, 9.775, 7.776], [0.101, 3.835, 10.304], [7.111, 6.477, 0.914], [1.721, 6.523, 0.17], [6.3, 0.785, 9.111], [5.033, 7.66, 4.305], [1.337, 2.796, 8.262], [0.618, 0.748, 6.141], [0.503, 1.204, 10.167], [6.779, 5.895, 8.684]], "Si": [[6.894, 10.366, 10.257], [9.14, 7.412, 4.946], [1.489, 10.45, 4.974], [0.098, 2.578, 9.27], [5.508, 0.019, 6.779], [7.575, 10.475, 2.324], [9.992, 8.332, 8.623], [2.434, 9.619, 2.426], [3.53, 6.152, 7.743], [5.524, 4.937, 8.349], [4.021, 3.28, 0.853]]}}, "structure_relaxed_by_dft": {"cubic_cell_side_angstrom": 10.537, "positions_angstrom": {"Al": [[8.369, 6.358, 7.296], [2.44, 4.722, 5.287], [3.479, 6.137, 10.456], [10.109, 9.272, 2.986], [1.096, 4.863, 0.684], [5.215, 9.342, 3.828], [2.44, 0.415, 9.989], [7.217, 1.091, 5.199], [6.426, 4.991, 1.715], [5.097, 2.004, 8.815], [5.399, 3.886, 5.951], [8.561, 0.537, 8.121], [7.415, 7.102, 9.82], [6.533, 6.468, 4.509], [4.728, 8.847, 9.137], [1.066, 8.135, 0.594], [4.011, 6.676, 3.101], [1.229, 6.687, 3.088], [0.993, 9.892, 7.349], [4.611, 0.631, 1.1], [10.018, 10.444, 0.296], [9.23, 5.153, 2.931], [9.908, 3.64, 5.878], [7.964, 3.235, 7.554], [6.033, 7.899, 1.304], [7.633, 3.578, 4.295], [1.047, 7.316, 6.279]], "Hf": [[4.296, 1.666, 4.15], [2.375, 2.048, 6.701]], "N": [[3.975, 5.029, 9.035], [1.127, 10.152, 3.393], [3.855, 1.967, 10.276], [9.082, 10.099, 1.771], [6.091, 3.407, 7.825], [6.372, 8.654, 10.15], [2.339, 6.075, 6.585], [5.581, 0.064, 5.072], [9.161, 2.229, 8.44], [6.476, 0.56, 1.161], [3.707, 3.376, 5.525], [8.858, 7.181, 8.841], [2.882, 0.779, 5.151], [4.025, 10.268, 2.683], [1.817, 9.783, 0.84]], "O": [[8.346, 2.525, 5.823], [2.647, 5.629, 3.711], [8.356, 6.539, 3.679], [6.615, 8.993, 2.665], [4.122, 2.402, 2.237], [4.52, 1.261, 7.302], [7.775, 0.908, 3.597], [9.791, 7.16, 6.49], [10.373, 8.839, 10.111], [6.72, 4.833, 5.218], [0.191, 7.82, 2.101], [0.29, 5.279, 2.199], [9.221, 8.936, 4.457], [4.962, 5.659, 6.893], [5.565, 5.681, 3.079], [1.099, 3.565, 5.694], [6.143, 2.563, 4.76], [8.462, 10.46, 9.795], [2.188, 0.232, 8.244], [0.305, 6.828, 4.557], [7.753, 4.164, 2.516], [3.686, 7.425, 8.881], [4.089, 10.043, 10.222], [5.424, 4.072, 0.647], [2.848, 4.456, 0.906], [7.229, 0.412, 6.877], [7.57, 7.194, 5.837], [4.436, 7.019, 1.211], [1.539, 9.017, 5.84], [2.628, 7.929, 2.835], [5.181, 9.185, 7.504], [8.917, 4.662, 7.064], [0.969, 8.113, 8.014], [9.37, 4.124, 4.311], [9.744, 9.765, 7.764], [0.083, 3.846, 10.295], [7.1, 6.47, 0.929], [1.717, 6.524, 0.176], [6.293, 0.777, 9.096], [5.04, 7.649, 4.287], [1.333, 2.808, 8.252], [0.619, 0.749, 6.139], [0.512, 1.206, 10.153], [6.771, 5.885, 8.697]], "Si": [[6.891, 10.355, 10.247], [9.128, 7.411, 4.95], [1.492, 10.448, 4.967], [0.09, 2.583, 9.26], [5.506, 0.01, 6.77], [7.575, 10.49, 2.317], [9.991, 8.32, 8.612], [2.44, 9.614, 2.428], [3.527, 6.15, 7.731], [5.517, 4.931, 8.351], [4.008, 3.274, 0.838]]}}, "run_times": ["melt and quench on the learned potential PET-MAD-S 1.6 (with VASP's single points, to correct its pressure), 6 runs (97 to 104 atoms): 6,421 to 7,418 s each on 4 vCPUs (AMD EPYC).", "r²SCAN+rVV10 relaxation in VASP, 6 runs (97 to 104 atoms): 212 to 471 s each on 16 vCPUs (AMD EPYC, Intel Xeon).", "r²SCAN response to a field in VASP, 4 runs (97 to 104 atoms): 531 to 1,048 s each on 16 vCPUs (AMD EPYC, Intel Xeon).", "r²SCAN+rVV10 force constants in VASP, 4 runs (97 to 104 atoms): 484 to 602 s each on 16 vCPUs (AMD EPYC, Intel Xeon).", "r²SCAN+rVV10 elastic constants in VASP, 6 runs (97 to 104 atoms): 597 to 1,151 s each on 16 vCPUs (AMD EPYC, Intel Xeon).", "HSE06 levels in VASP, 4 runs (97 to 104 atoms): 76 to 159 s each on 16 vCPUs (AMD EPYC, Intel Xeon).", "r²SCAN optical spectrum in VASP, 4 runs (97 to 104 atoms): 345 to 779 s each on 16 vCPUs (AMD EPYC, Intel Xeon).", "r²SCAN response to a field in VASP (again, by damped steps, as the Born charges had missed their sum rule) (99 atoms): 1,623 s on 16 vCPUs (AMD EPYC)."]}